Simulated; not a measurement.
{"property": "XPS core-level shifts at a defect", "host": "β-Si₃N₄", "formula": "Si3N4", "space_group": "P6_3/m", "defect": "a vacancy of Si", "symbol": "v_Si(-2)", "charge": -2, "series": ["Core-level shifts of the host's atoms around native defects in β-Si₃N₄"], "method": "Every value is calculated by DFT, and not measured, in the plane-wave PAW program VASP 6.6.1. The cell has 168 sites, on a lattice from r²SCAN in our DFT code, with one mean-value k-point, a cutoff of 410 eV and the PAW files N and Si_GW. The start is the lowest state of this charge in an earlier search of many sites, shapes and spins, in r²SCAN and HSE06. Its relaxation is in the meta-GGA r²SCAN, as a closed shell. That state's bonds, charges and core levels are used to choose at most three atoms, within 5.5 Å of the defect. On that structure, r²SCAN, the screened hybrid HSE06 and the GGA PBEsol give each one's binding energy as the difference of two total energies (ΔSCF), without and with a whole core hole. Its electron leaves the cell, the valence electrons relax, and the atoms and the other core electrons are held. The hole has no spin, and there is no spin–orbit coupling. Such an energy holds a constant of the PAW file, so only its shift is given, from a reference in the same supercell. Our own code aligns each cell with the perfect one by its far atoms' core levels, and takes out the potential of a charged defect's images, as Kumagai and Oba's point charges (Phys. Rev. B 89, 195205) in the crystal's calculated static permittivity. Bader charges are from critic2, with the smooth valence density summed in the whole density's basins, so they can differ from all-electron ones. The warm-ups start from neutral atoms' density, which in a charged cell draws a harmless warning from VASP's mixer (BRMIX).", "definitions": "A positive shift is to a higher binding energy. It's that between two peaks of one sample, with one Fermi level, in the limit of few defects. A defect that moves the Fermi level also moves all the peaks together, which isn't counted. A charged defect's own potential is counted, with no screening by free carriers or by a nearby defect of the other sign. The initial-state part is from the Kohn–Sham core level in the ground state, and the screening part is the rest, which is negative where the electrons screen the hole better than at the reference. The final state is the one that an SCF with a closed shell reached, and there are no satellites, widths or intensities. Few atoms lie beside a dilute defect, so a shift doesn't show that its peak could be seen. A small v is a vacancy.", "lab_check": "This method missed its lab check, whose mark was a mean miss of 25%. On 36 shifts of a host's atom with one or two known bonds changed, r²SCAN's mean miss was 0.63 eV, or 56% of the measured shifts' mean size (59% in HSE06 and 52% in PBEsol). Of the 34 that were measured at 0.3 eV or more, it gave 33 the right sign and 1 almost no shift, but it gave the smaller shift of Si–H in silicon the wrong sign. All are lines of O, C, Si, Ge or As, so no metal's line was checked, and none was measured at a lone defect in a bulk crystal. They are of the same bond at a surface, at an interface or in a film, where its strain, screening and charge differ. Our shift was too large in 13 of the 14 where our defect was charged (mostly O–H), and too small in 15 of the 22 where it was neutral. On 6 shifts between two forms of a guest, mostly in heavily doped or implanted samples, r²SCAN's mean miss was 2.55 eV (89%), with every sign right. Most of that miss is from two shifts in SiO₂ between forms of opposite charge, which it made about 2.5 times too large.", "known_error": "In our tests in r²SCAN, a cell about twice as large moved 35 shifts at 16 charged defects by a mean 0.02 eV (1.5% of their mean size) and at most 0.08, and 12 shifts at 6 neutral ones by a mean 0.04 eV (6%) and at most 0.15, at a deep defect in silicon. A cutoff of 600 eV with harder PAW files for the light elements moved 20 shifts by a mean 0.01 eV (0.7%). Like atoms' core levels in the perfect cells differ by up to 0.04 eV, and mostly by under 0.01, so a shift of under 0.1 eV means little. Searching 61 defects again, with three times the random moves, found a lower state at 7 of their 183 stable charges (4%).", "notes": ["In our tests on a few gas molecules, the frozen core of this PAW file for Si made Si 2p shifts about 10% larger than all-electron ΔSCF's in PySCF with bonds to F or Cl, and about 20% with bonds to O."], "lines": [{"line": "N 1s", "atom": "N1", "which": "part of the defect itself, on no site of N's own or sharing one", "neighbours_in_r²SCAN": "1 N at 1.52 Å and 2 Si at 1.72 to 1.77 Å", "Bader_charge_in_r²SCAN_e": -1.5, "against": "the mean line of N's sites in the perfect crystal", "shift_eV": {"r²SCAN": 0.16, "HSE06": 0.21, "PBEsol": 0.16}, "agreement_between_methods": "The three methods agree on the sign. They span 0.05 eV, or 28% of their mean size.", "parts_in_r²SCAN_eV": {"initial_state": 0.25, "screening": -0.09}, "alignment_and_images_included_in_r²SCAN_eV": -0.95, "reference_sites_in_r²SCAN": [{"share": 0.75, "neighbours": "3 Si at 1.73 to 1.74 Å", "Bader_charge_e": -2.31, "shift_from_the_mean_eV": 0.1}, {"share": 0.25, "neighbours": "3 Si at 1.73 Å", "Bader_charge_e": -2.31, "shift_from_the_mean_eV": -0.3}]}, {"line": "N 1s", "atom": "N6", "which": "of the N at and around the defect, the one with the largest initial-state shift, which is on or near a site of its own, 1.9 Å from the nearest part of the defect", "neighbours_in_r²SCAN": "2 Si at 1.62 to 1.63 Å", "Bader_charge_in_r²SCAN_e": -2.22, "against": "the line of N on the same kind of site in the perfect crystal", "shift_eV": {"r²SCAN": -3.57, "HSE06": -3.61, "PBEsol": -3.42}, "shift_from_the_mean_line_of_all_its_sites_eV": {"r²SCAN": -3.47, "HSE06": -3.51, "PBEsol": -3.33}, "agreement_between_methods": "The three methods agree on the sign. They span 0.19 eV, or 5% of their mean size.", "parts_in_r²SCAN_eV": {"initial_state": -3.39, "screening": -0.18}, "alignment_and_images_included_in_r²SCAN_eV": -0.93, "reference_sites_in_r²SCAN": [{"is_this_atom's": true, "share": 0.75, "neighbours": "3 Si at 1.73 to 1.74 Å", "Bader_charge_e": -2.31, "shift_from_the_mean_eV": 0.1}, {"share": 0.25, "neighbours": "3 Si at 1.73 Å", "Bader_charge_e": -2.31, "shift_from_the_mean_eV": -0.3}]}, {"line": "Si 2p", "atom": "Si13", "which": "of the Si at and around the defect, the one with the largest initial-state shift, which is on or near a site of its own, 2.9 Å from the nearest part of the defect", "neighbours_in_r²SCAN": "4 N at 1.62 to 1.77 Å", "Bader_charge_in_r²SCAN_e": 3.07, "against": "the line of Si in the perfect crystal", "shift_eV": {"r²SCAN": -1.95, "HSE06": -1.96, "PBEsol": -1.88}, "agreement_between_methods": "The three methods agree on the sign. They span 0.08 eV, or 4% of their mean size.", "parts_in_r²SCAN_eV": {"initial_state": -1.94, "screening": -0.01}, "alignment_and_images_included_in_r²SCAN_eV": -0.92, "reference_sites_in_r²SCAN": [{"neighbours": "4 N at 1.73 to 1.74 Å", "Bader_charge_e": 3.08}]}], "structure_in_r²SCAN": {"shape": "One N lies between the sites, with 1 N at 1.52 Å and 2 Si at 1.72 to 1.77 Å. A 4-fold site of Si is empty, 2.73 Å from the N. A 3-fold site of N is empty, 1.03 Å from the N. The two empty sites are 1.73 Å apart. Of the host's other atoms, these have drawn together: Si–N from 3.11 to 1.78 Å. Of the host's other atoms, these have drawn apart: Si–N from 1.73 to 2.61 Å. The empty site of N is of kind 2 of 2, which has 3 Si at 1.73 Å in the perfect crystal.", "largest_force_eV_per_Å": 0.03, "nearest_and_most_shifted_atoms": {"columns": "atom, x, y and z (Å from the defect's middle), Bader charge (e), and initial-state shift (eV; N 1s and Si 2p) from its own site in the perfect crystal, or for one of the defect's own atoms from its reference", "rows": ["N1 0.869 -0.895 0.000 -1.50 +0.25", "N2 1.671 -2.190 -0.001 -1.56 +0.64", "Si3 -0.793 -1.341 -0.001 +3.06 -0.66", "Si4 1.945 0.508 0.000 +3.07 -0.57", "N5 -2.312 -0.414 0.001 -2.27 -0.79", "N6 -1.065 1.972 -1.556 -2.22 -3.39", "N7 -1.064 1.972 1.562 -2.22 -3.39", "N8 2.777 0.203 1.493 -2.32 -0.91", "N9 2.778 0.203 -1.493 -2.32 -0.91", "N10 1.640 2.226 0.002 -2.29 -0.67", "N11 -0.902 -2.268 1.481 -2.31 -0.97", "N12 -0.901 -2.268 -1.483 -2.31 -0.97", "Si13 -1.119 1.016 -2.858 +3.07 -1.94", "Si14 -1.119 1.017 2.865 +3.07 -1.93", "N15 0.266 -0.070 -2.878 -2.31 -0.97", "N16 0.266 -0.069 2.880 -2.31 -0.97", "Si17 -1.331 3.575 -1.449 +3.07 -1.93", "Si18 -1.330 3.575 1.454 +3.07 -1.93", "N19 -2.158 4.111 0.002 -2.32 -1.32", "N20 -1.169 1.905 -4.393 -2.32 -1.11"]}, "primitive_cell_Å": ["0.0000 0.0000 -2.9061", "3.8027 -6.5865 0.0000", "-7.6055 0.0000 0.0000"], "supercell_matrix": [[0, 2, 1], [0, 1, -1], [-4, -1, 0]], "nearest_image_Å": 13.2}, "run_times": ["r²SCAN relaxation in VASP, with core levels and a triplet's single point (167 atoms): 1,346 s on 16 vCPUs (AMD EPYC).", "r²SCAN relaxation of the perfect cell in VASP, with core levels and Bader charges (168 atoms): 447 s on 16 vCPUs (AMD EPYC).", "r²SCAN single point in VASP, and its Bader charges in critic2, 2 runs (167 to 168 atoms): 255 to 265 s each on 16 vCPUs (AMD EPYC).", "r²SCAN single points without a core hole and with each, in VASP, from a semilocal warm-up, 3 runs (167 to 168 atoms): 382 to 888 s each on 16 vCPUs (AMD EPYC).", "HSE06 single point without a core hole, in VASP, from a semilocal warm-up, 2 runs (167 to 168 atoms): 684 to 862 s each on 16 vCPUs (AMD EPYC, Intel Xeon).", "HSE06 single point with a core hole, in VASP, from a semilocal warm-up, 6 runs (167 to 168 atoms): 600 to 873 s each on 16 vCPUs (AMD EPYC, Intel Xeon).", "PBEsol single points without a core hole and with each, in VASP, from a semilocal warm-up, 3 runs (167 to 168 atoms): 148 to 732 s each on 16 vCPUs (AMD EPYC, Intel Xeon).", "PBEsol single point without a core hole, in VASP, from a semilocal warm-up (168 atoms): 168 s on 16 vCPUs (AMD EPYC)."]}